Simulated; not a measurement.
{"formula": "La2Co12As7", "space_group": "P-6", "property": "Bader charges", "method": {"name": "r²SCAN, with Bader's analysis of the density", "program": "our DFT code", "known_error": "In our tests on over 100 crystals, our DFT code's and VASP's mean charges of an element differed by 0.01 e in the median, and by about 0.3 e at most, in perchlorates, where our DFT code's match a calculation with all the electrons."}, "notes": ["Sites are numbered by element in the order of the structure's list, and are given only where an element's atoms differ by 0.05 e or more.", "A Bader charge is not an oxidation state: in a salt it's usually smaller, and in an alloy it also counts how the atoms share the space.", "Our own script averages the atoms' charges, and gives any maximum of the density on a bond between two like atoms of a non-metal or metalloid to those atoms.", "Electrons between the atoms, as in an electride, count as an atom's unless the density has a maximum there.", "The remaining notes are on the crystal's structure and ground state.", "r²SCAN puts the magnetic metals Cr, Fe and Co too low in energy beside many of their compounds, so one that has been made can seem unstable, most of all where that element is among its competing phases.", "r²SCAN can give a metal moments that are too large, or that the real one lacks, and can choose the wrong order."], "values": {"mean_charges_e": {"La": 1.47, "Co": 0.1, "As": -0.6}, "charges_of_unlike_sites_e": {"Co1": 0.08, "Co2": 0.02, "Co3": -0.02, "Co4": 0.34, "As1": -0.36, "As2": -0.63, "As3": -0.66}, "mean_basin_volumes_Å3": {"La": 19.1, "Co": 11.7, "As": 16.6}}, "structure": {"cell": {"a": 9.328, "c": 3.908}, "sites": [["La", "1a", 0, 0, 0], ["La", "1d", "1/3", "2/3", 0.5], ["Co", "3j", 0.0871, 0.3902, 0], ["Co", "3j", 0.3914, 0.205, 0], ["Co", "3k", 0.0446, 0.7585, 0.5], ["Co", "3k", 0.5631, 0.1343, 0.5], ["As", "1e", "2/3", "1/3", 0], ["As", "3j", 0.0721, 0.6371, 0], ["As", "3k", 0.2687, 0.0398, 0.5]], "relaxed_in": "r²SCAN", "starting_structure": "a calculated one from the Alexandria database"}, "ground_state": {"method": "r²SCAN", "program": "our DFT code", "energy_above_hull_meV_per_atom": 97, "magnetic_order": "ferromagnetic"}, "run_times": {"this_property": ["Our DFT code, r²SCAN single point with Bader charges (21 atoms, 468 k-points, spin-polarised): 7.5 min on 16 vCPUs (Intel Xeon)."]}}